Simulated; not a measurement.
{"formula": "MgAgSb", "space_group": "I-4c2", "property": "point defect", "of": {"defect": "Al on Mg's site"}, "method": {"name": "HSE06 supercell at one k-point, with the atoms held where r²SCAN left them after a search in PBEsol, and corrected for its size", "program": "VASP 6.6.1, with our DFT code for the band gap and the permittivities, and pydefect 0.10.1 for the correction"}, "notes": ["Charges from +1 to −1 were calculated, in a supercell of 96 atoms whose images lie 13.0 Å apart. There, at one mean-value k-point, away from Γ, VASP relaxed ten defect structures with PBEsol, and then, with r²SCAN, the best at each charge that the defect held. A relaxation stops, often at its first step in the second functional, once it is predicted to gain under 4 meV more in the first or 8 meV in the second, and that gain is counted. One that runs out of steps may have up to 50 meV left. The size correction (after Kumagai and Oba) uses a static permittivity of 31 to 32 by axis.", "Only the nearest neighbours are listed, so longer bonds may be left out.", "A shallow level's depth isn't the hybrid's own, since the model takes its mass and permittivity from the study in r²SCAN."], "caution": "Some of these results are doubtful; see the notes after them.", "values": {"host_band_gap_eV": 0.3, "stable_charges": [1, 0], "further_charges_may_be_stable": true, "transition_levels": [{"charges": "+1/0", "above_valence_band_eV": 0.3, "below_conduction_band_eV": 0.0, "kind": "shallow donor"}]}, "structure": {"cell": {"a": 9.221, "c": 12.653}, "sites": [["Mg", "16i", 0.0276, 0.2809, 0.1133], ["Ag", "4a", 0, 0, 0.25], ["Ag", "4b", 0, 0, 0], ["Ag", "8e", 0.2801, 0.2801, 0.25], ["Sb", "16i", 0.0267, 0.2661, 0.3832]], "relaxed_in": "r²SCAN", "starting_structure": "a measured one from the Crystallography Open Database"}, "ground_state": {"method": "r²SCAN", "program": "our DFT code", "energy_above_hull_meV_per_atom": 23, "magnetic_order": "none"}, "notes_on_the_results": {"notes": ["VASP then ran HSE06 on two of the defect's structures and on the perfect cell, with the atoms held. Those are the states that were stable in r²SCAN or might become so, and the hybrid hasn't tested any other charge. The valence-band top is the perfect cell's highest level, moved by r²SCAN's step from its k-point to the true top, and the gap of 0.3 eV is HSE06's by our DFT code. These values leave out spin–orbit coupling, which hardly changes the ground state's gap.", "As the Fermi level rises through the gap, the defect's charge goes from +1 to 0. (+1/0) is shallow: no deeper state of its electron was found, and a hydrogen-like model with a calculated band mass of 0.27 free-electron masses binds it by under 0.01 eV. No negative state was found to be stable in the gap.", "Counting from the valence-band top, the study from r²SCAN's energies, in the same gap, has (+1/0) shallow, under 0.01 eV from the conduction-band bottom by a hydrogen-like model.", "At a charge of +1, it has 4 Ag at 2.80 to 2.99 Å and 5 Sb at 2.86 to 3.50 Å, where Mg had 4 Ag at 2.90 to 3.12 Å and 5 Sb at 2.96 to 3.42 Å.", "At a charge of −1 the extra electrons spread widely from each of the search's usual starting structures that settled in PBEsol, whose conduction band lies too low. So four distorted starting structures were relaxed again at a k-point where that band lies 0.37 eV higher. None gave a settled structure with those electrons localised in the gap. A DX centre isn't ruled out.", "Another form of this crystal is 3 meV per atom lower, so this one may be unstable to a distortion that this supercell can't hold.", "The remaining notes are on the crystal's structure and ground state.", "In r²SCAN, a gap as narrow as this crystal's is often half the real one, or less."], "on_the_method": {"known_error": "Twenty donors' levels were 0.13 eV from measured ones on average, but the eight deeper than 0.1 eV were 0.3 off and the worst 1.2."}}, "run_times": {"this_property": ["Our DFT code, r²SCAN single point (24 atoms, 16 k-points): 24 s on 4 vCPUs (Intel Xeon).", "Our DFT code, HSE06 single point with band energies, 3 runs (24 atoms, 3×3×3 k-mesh): from 3.2 min (bands at 4 k-points) to 5.4 min (bands at 10 k-points) on 32 vCPUs (Intel Xeon), summing to 14 min.", "Our DFT code, r²SCAN single point with band energies (24 atoms, 75 k-points, bands at 4 k-points): 71 s on 4 vCPUs (Intel Xeon).", "Our DFT code, r²SCAN DFPT Γ-point phonons, permittivity and Born charges with their ground state (24 atoms, 75 k-points, 8×8×8 k-mesh for the density and further k-points of its own for the field's response): 21 min on 16 vCPUs (Intel Xeon).", "pydefect, finite-size charge corrections, 10 runs: 1 to 2 s each on 4 vCPUs (AMD EPYC), summing to 19 s.", "Its runs, timed or not, include those on the perfect crystal, and the semilocal search for the defect's structures."]}}